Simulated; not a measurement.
{"formula": "CrCoAs", "space_group": "Pnma", "property": "magnetic moments under pressure", "method": {"name": "r²SCAN, from cells of slightly less and more volume with the shape and atoms relaxed, at 0 K", "program": "dft", "known_error": "In our tests of r²SCAN on three strongly magnetic metals, the net moment's fall with pressure was within 12% of the measured one in two of them, but three times too small in YFe₂, and in 29 crystals whose d ln m/d ln V was 1 or more, another meta-GGA found no magnetic order in half, and typically differed by a factor of two in the rest."}, "notes": ["r²SCAN can give V, Cr or Mn moments that are too large, or that the real metal lacks, and may then make it far too soft. In one test, on ten metals in which a third or more of the atoms were of those elements and had at least 1 μB, three bulk moduli were 24 to 43% below the measured ones, and the rest within 18%.", "The remaining notes are on the crystal's structure and ground state.", "r²SCAN puts the magnetic metals Cr, Fe and Co too low in energy beside many of their compounds, so one that has been made can seem unstable, most of all where that element is among its competing phases.", "r²SCAN can give a metal moments that are too large, or that the real one lacks, and can choose the wrong order.", "r²SCAN's large moments on Cr made several metals' volumes over 5% too large in our tests."], "caution": "The crystal's structure or ground state is in some doubt; see the notes after the results.", "structure": {"cell": {"a": 6.139, "b": 3.756, "c": 6.925}, "sites": [["Cr", "4c", 0.0231, 0.25, 0.1753], ["Co", "4c", 0.1432, 0.25, 0.5604], ["As", "4c", 0.2707, 0.25, 0.8752]], "relaxed_in": "r²SCAN", "starting_structure": "a calculated one from the Open Quantum Materials Database"}, "values": {"log_moment_slope_with_log_volume": 1.18, "hydrostatic_bulk_modulus_GPa": 126}, "ground_state": {"method": "r²SCAN", "program": "dft", "energy_above_hull_meV_per_atom": 56, "magnetic_order": "ferrimagnetic"}, "notes_on_the_results": {"notes": ["With 2% less and more volume (steps of 0.02 in ln V), and the shape and atoms relaxed, in the same magnetic order, the pressure changes by +2.64 and −2.42 GPa, which is a bulk modulus of 126 GPa. Each 1% of volume changes a by 0.43%, b by 0.34% and c by 0.23%.", "The integral of the spin density's size, which is 1.55 μB per atom, changes by −2.46% when squeezed and by +2.27% when stretched, so d ln m/d ln V is 1.18. The net moment changes by −0.008 and +0.003 μB per formula unit.", "The remaining notes are on the crystal's structure and ground state.", "Another structure of this formula, one from the Materials Project in space group P-62m, lies 9 meV per atom below the crystal.", "In its magnetic order, a distortion shifts atoms by up to 0.01 Å, which is averaged out in the structure that is given."]}, "run_times": {"this_property": ["r²SCAN relaxation in a fixed cell, 6 runs (12 atoms, 540 k-points, spin-polarised): from 41 s (2 steps) to 2.3 min (5 steps) on 16 vCPUs, summing to 8.6 min."]}}